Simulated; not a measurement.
{"formula": "BaVMo2O8", "space_group": "P-3m1", "property": "magnetocrystalline anisotropy and orbital moments", "method": {"name": "r²SCAN with spin–orbit coupling, in the projected form, by second variation", "program": "dft", "known_error": "On insulators with first-row d³ or high-spin d⁵ ions in our tests, it missed the measured anisotropy by up to 0.35 meV per magnetic atom. On eight of those in the DFT code, second variation missed by up to 0.13 meV, which was half of that crystal's measured value, and gave the wrong sign for one with a tiny anisotropy. r²SCAN has no unique form for spins that can tilt. On 60 random magnets with small cells, in the DFT code but with older PAW data and coarser k-meshes, the spin–orbit part in its multicollinear form, which we trust less, differed from the projected form's by a median of 21%, and had the other sign for 6. In the projected form, second variation came within 10% of self-consistent runs for 56 of the 58 of those that had both."}, "notes": ["These values belong to the calculated collinear order, which may well not be the real one, and another order would have others.", "The anisotropy is for 0 K, and includes the dipolar energy. We haven't tested the orbital moments against measurements.", "An element's sites are numbered as they come in the structure.", "The remaining notes are on the crystal's structure and ground state.", "In our tests on oxides, the gap in r²SCAN with a U missed measured ones by 0.5 eV on average, and was about as often too wide as too narrow.", "r²SCAN+U can choose the wrong magnetic order, or give one to a crystal that really has none."], "caution": "Some of these results are doubtful; see the notes after them.", "structure": {"cell": {"a": 5.741, "c": 7.104}, "sites": [["Ba", "1a", 0, 0, 0], ["V", "1b", 0, 0, 0.5], ["Mo", "2d", "1/3", "2/3", 0.2471], ["O", "2d", "1/3", "2/3", 0], ["O", "6i", 0.1626, 0.8374, 0.3218]], "relaxed_in": "r²SCAN+U (U = 1 eV on V and 2.7 eV on Mo)", "starting_structure": "a calculated one from the Alexandria database"}, "values": {"anisotropy_constant_MJ_per_m3": 0.2, "anisotropy_energy_meV_per_magnetic_atom": 0.26, "easy_axis": "c", "direction_is_clear_of_the_known_error": false, "spin_magnetisation_T": 0.17, "orbital_moments_μB": {"spins along c": {"V": -0.044, "Mo": -0.009}, "spins along a": {"V": -0.032, "Mo": -0.007}}}, "ground_state": {"method": "r²SCAN+U", "program": "dft", "energy_above_hull_meV_per_atom": 93, "magnetic_order": "ferromagnetic", "kind_of_order_is_decided_in_this_method": false}, "notes_on_the_results": {"notes": ["Spin–orbit coupling is added to the collinear state by second variation. In r²SCAN the spin moments within atomic spheres are V 1.95, Mo 0.10, O1 0.03 μB. This calculation leaves out the U, so its moments and gap differ from the ground state's. Without spin–orbit coupling, and on a rough k-mesh, the gap is about 0.9 eV.", "The easy axis comes out as c. Spins at right angles to it, along a, cost 0.257 meV per magnetic atom more, so K = 0.203 MJ/m³. In our tests on insulators semilocal functionals have missed by as much as this K, so which direction is easiest is in some doubt.", "In meV per magnetic atom, the energy along a less that along c is made of +0.261 from spin–orbit coupling in second variation and −0.004 from the dipolar fields between the atoms (without a sample's shape). Half the change in each element's spin–orbit energy is Ba +0.003, V +0.093, Mo +0.171, O −0.003. That splits what two elements cause together equally between them, and would add up to the first part if second order were exact.", "Orbital moments are means over a site's atoms, projected on orthogonalised (Löwdin) atomic orbitals, in second variation, and positive where parallel to the atom's spin.", "The anisotropy field 2|K|/M would be 2.96 T and the hardness 2.93, but no field, magnetic hardness or energy product is given as a value where μ₀M is under 0.2 T.", "The dipolar part is summed over the spin density of the run without spin–orbit coupling. It leaves out each atom's field on itself, taking an atom to be all the points that lie nearest to it. With touching spheres as the atoms, it would be −0.007 meV per magnetic atom, in place of −0.004.", "In its projected form, r²SCAN sees the spin density only along the direction that is being tested, so a tilt of the spins away from that direction has no exchange field.", "The finest k-mesh has 800 points, with a smearing of 0.05 eV. The directions are compared by their free energies at that smearing. The PAW data and the cutoff, of 594 eV, are the defaults of the DFT code.", "The remaining notes are on the crystal's structure and ground state.", "The magnetic order is undecided, since the lowest states are too close to rank with confidence.", "The gap depends on the order: in r²SCAN+U and on the same k-points, another state, with opposed spins and no net moment, has a gap that is 0.12 eV wider."]}, "run_times": {"this_property": ["r²SCAN single point, 2 runs (12 atoms, spin-polarised): 10 s (100 k-points) and 11 s (4×4×4 k-mesh) on 4 vCPUs (Intel Xeon).", "NumPy and SciPy, dipolar sum over the spin density: 7 s on 4 vCPUs (Intel Xeon).", "r²SCAN single point with force-theorem magnetic anisotropy, continued from the converged state (12 atoms, 100 k-points, 800-point k-mesh for the non-self-consistent bands, spin-polarised): 97 s on 4 vCPUs (Intel Xeon).", "Together these used 8.3 vCPU-minutes."]}}